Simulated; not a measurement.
{"formula": "PrCo2As2", "space_group": "I4/mmm", "property": "orbital make-up of the electronic states", "method": {"name": "r²SCAN, with Löwdin's projections of the states", "program": "our DFT code", "known_error": "In our tests on 61 crystals, our DFT code and VASP agreed within 0.05 eV on a centre and 1 point on a share nine times in ten, but another choice of orbitals often changes a share by 10 to 60% of itself, and typically moves a centre by 0.1 eV, or by 0.3 for an early metal's d and 0.7 for a metal's p."}, "notes": ["Our DFT code projects the states on free atoms' orbitals, made orthogonal by Löwdin's method, and our own script averages over energy, so counts and shares are approximate.", "A shell's centre is the mean energy of the middle 80% of its filled states, over all its element's atoms, and its marks are the means around their 10% and 90% points. Its count includes its share of the bonds, so a formally empty shell has one too.", "Energies are from the Fermi level, and states are counted down to −12 eV, or −17 for Pr 5d, As 4s and As 4p. A shell may have gaps between its marks, so its centre is a mean and needn't be a level. Weight in a distant band can pull a mark far out, and the centre too.", "Densities of states are of both spins, and are converged to about 5%, except beside narrow peaks and in dips. Those at the Fermi level are averaged over about 0.1 eV, so beside a steep edge they take in its tail.", "The rest of the states lies in shells that aren't named, such as most elements' outer s, or in no orbital, as between the atoms. Most metals' empty p shells aren't projected on, so their neighbours' counts and shares take in part of that weight.", "The d shell of Pr is wide enough to take in part of the neighbours' states, so its weight in the filled states and at the Fermi level can be too high.", "The remaining notes are on the crystal's structure and ground state.", "Pr is calculated as trivalent, with its 4f electrons held in the core, so their moment and levels are left out. Its PAW file is pslibrary's, regenerated with an added f projector that was set by agreement with VASP.", "r²SCAN puts the magnetic metals Cr, Fe and Co too low in energy beside many of their compounds, so one that has been made can seem unstable, most of all where that element is among its competing phases.", "r²SCAN can give a metal moments that are too large, or that the real one lacks, and can choose the wrong order."], "caution": "The crystal's structure or ground state is in some doubt; see the notes after the results.", "structure": {"cell": {"a": 4.049, "c": 10.242}, "sites": [["Pr", "2a", 0, 0, 0], ["Co", "4d", 0, 0.5, 0.25], ["As", "4e", 0, 0, 0.3617]], "relaxed_in": "r²SCAN", "starting_structure": "a calculated one from the Materials Project"}, "values": {"filled_shells": {"Pr 5d": {"electrons_per_atom": 2.4, "centre_eV": -2.95, "lower_mark_eV": null, "upper_mark_eV": -0.5}, "Co 3d": {"electrons_per_atom": 8.0, "centre_eV": -2.02, "lower_mark_eV": -4.2, "upper_mark_eV": -0.7}, "As 4s": {"electrons_per_atom": 1.6, "centre_eV": -12.2, "lower_mark_eV": -13.1, "upper_mark_eV": -8.5}, "As 4p": {"electrons_per_atom": 3.7, "centre_eV": -4.54, "lower_mark_eV": -6.3, "upper_mark_eV": -2.1}}, "states_at_the_fermi_level_per_eV_per_atom": 0.42, "mean_states_per_eV_per_atom_in_ranges_from_the_fermi_level": {"−1.5 to 0 eV": 1.07, "−0.3 to 0 eV": 0.46, "0 to 0.3 eV": 0.41, "0 to 1.5 eV": 0.55}, "shares_at_the_fermi_level_percent": {"Co 3d": 51, "As 4p": 20, "Pr 5d": 19, "As 4s": 3, "the rest": 7}, "states_at_the_fermi_level_per_eV_per_atom_of_its_element": {"Pr 5d": 0.39, "Co 3d": 0.54, "As 4s": 0.03, "As 4p": 0.21}}, "ground_state": {"method": "r²SCAN", "program": "our DFT code", "energy_above_hull_meV_per_atom": 65, "magnetic_order_without_4f_moments": "ferromagnetic", "kind_of_order_is_decided_in_this_method": false}, "notes_on_the_results": {"notes": ["Part of Pr 5d lies far down, among the s bands, which pull its lower mark down to −9.2 eV, so that isn't given as a value.", "Within 1.5 eV of the Fermi level the density of states, per eV and atom and averaged over about 0.1 eV, is highest (1.74) at −1.20 eV. It stays above half of that from −2.18 to −0.63 eV, which reaches beyond those 1.5 eV. Within 1.5 eV of the Fermi level it is lowest (0.37) at the upper end of that range.", "The remaining notes are on the crystal's structure and ground state.", "Learned potentials relaxed some other structures of this formula and put them higher, and DFT didn't calculate them, so one may still be lower.", "The magnetic order is undecided, since the lowest states are too close to rank with confidence."]}, "run_times": {"this_property": ["Our DFT code, r²SCAN single point with density of states (5 atoms, 10×10×10 k-mesh, 17×17×17 k-mesh for the density of states, spin-polarised): 24 s on 16 vCPUs (AMD EPYC)."]}}